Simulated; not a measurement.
{"material": "amorphous Hf₅₃Al₂₇Si₂₀ oxide", "family": "amorphous high-κ oxides", "design": {"base": "Hf", "second": "Al", "second_percent": 27, "third": "Si", "third_percent": 20, "fourth": null, "fourth_percent": 0, "nitrogen": 0}, "nominal_atomic_percent": {"Al": 9.42, "Hf": 18.5, "O": 65.1, "Si": 6.98}, "method": "One cell of this glass, which learned potentials quenched from the melt and DFT then relaxed. One cell's values scatter about the glass's. Springs kept the hot anions from pairing. So fast a quench leaves more disorder than a real glass has, and the composition may really crystallise or unmix. VASP then calculated the cells in r²SCAN+rVV10 at one k-point, without spin. A cell counts as relaxed if no force is over 0.15 eV/Å. A learned potential proposes how the ions follow a strain or a field, and directions in which it slides are pinned. That can leave one cell's modulus a fifth too high. The moduli are Voigt's averages, an upper bound. Neighbours are counted within 1.32 times the cation's usual distance to its three nearest anions, and their means are over the cations. The mean bond length averages each kind of bond's median. The formation energy is from the elements' crystals and molecules, whose runs had their own cutoff and k-meshes, with no correction. The electrons' responses are plain r²SCAN's. The spectrum is of independent electrons on a finer mesh, with the empty bands raised by HSE06's shift. Tauc's line is fitted where α is 30,000 to 200,000 per cm, and no gap is given where it ends well below the cells' lowest transitions. The index is at 633 nm, from ε∞ in a finite field, with that spectrum's dispersion.", "check_against_measurements": {"summary": "Against measurements on dense films and bulk glasses of oxides and oxynitrides, this method's mean error, and its root-mean-square error in a change, were: density 1% low and 5% (45 cases); Young's modulus 18% low and 21% (29 cases); index 1% high and 3% (34 cases); dielectric constant κ 3% low and 37% (76 cases); Tauc gap 13% low and 23% (31 cases, and 1 with no value). Over amorphous materials of all sorts, they were 1% high and 2% for 50 bond lengths, and 1% high and 13% for 53 coordination numbers. No formation energy or thermal conductivity was compared.", "properties": {"density": {"bar": "met", "least_change_taken_as_resolved": "12%"}, "Young's modulus": {"bar": "missed, with an error in a change of 21% (23% among films), against a bar of 11% and 64% for predicting no change", "least_change_taken_as_resolved": "26%"}, "refractive index": {"bar": "missed, with an error in a change of 4.1% among films, against a bar of 3.5% and 19% for predicting no change", "least_change_taken_as_resolved": "7%"}, "dielectric constant κ": {"bar": "missed, with an error in a change of 37% (45% among films), against a bar of 15% and 90% for predicting no change", "least_change_taken_as_resolved": "57%"}, "Tauc gap": {"bar": "missed, with an error in a change of 23%, against a bar of 9% and 39% for predicting no change", "least_change_taken_as_resolved": "26%"}, "mean bond length": {"bar": "missed, with an error in a change of 2.7% among films, against a bar of 2% and 22% for predicting no change", "least_change_taken_as_resolved": "4%"}, "mean coordination number": {"bar": "missed, with an error in a change of 13% (15% among films), against a bar of 10% and 69% for predicting no change", "least_change_taken_as_resolved": "17%"}}}, "atoms_in_the_cell": {"Al": 10, "Hf": 19, "O": 67, "Si": 7}, "density_g_per_cm3": 6.558, "youngs_modulus_gpa": 122.205, "mean_coordination": 5.389, "mean_bond_length_angstrom": 1.975, "formation_energy_ev_per_atom": -3.42, "bulk_modulus_gpa": 109.439, "shear_modulus_gpa": 46.505, "failures": [], "structure_from_the_learned_potential": {"cubic_cell_side_angstrom": 10.798, "positions_angstrom": {"Al": [[4.071, 10.438, 3.938], [3.476, 5.481, 4.744], [7.705, 10.564, 7.249], [4.43, 5.943, 1.685], [0.493, 6.535, 3.512], [5.556, 3.532, 0.243], [9.079, 9.496, 9.939], [1.621, 6.25, 8.722], [1.462, 5.379, 1.06], [10.66, 10.227, 5.545]], "Hf": [[5.709, 7.907, 6.447], [5.029, 2.411, 6.079], [8.628, 7.446, 4.536], [7.365, 4.266, 8.642], [10.343, 4.554, 6.331], [9.362, 9.137, 2.131], [1.581, 9.653, 8.658], [10.038, 1.223, 8.28], [1.375, 0.783, 2.809], [1.848, 2.017, 6.391], [9.229, 3.266, 0.086], [3.83, 0.524, 0.462], [7.029, 0.868, 0.526], [8.298, 2.414, 3.162], [4.758, 10.726, 8.07], [2.482, 8.13, 5.963], [4.598, 3.008, 3.117], [7.842, 5.859, 1.575], [7.308, 4.685, 5.342]], "O": [[7.168, 6.746, 5.736], [8.752, 4.076, 1.928], [5.463, 0.737, 9.932], [4.341, 5.172, 3.251], [9.386, 0.197, 6.587], [3.203, 10.689, 9.403], [8.278, 5.121, 10.343], [4.619, 7.666, 1.745], [3.469, 3.189, 7.392], [7.658, 8.907, 3.317], [10.122, 8.376, 0.37], [4.493, 1.356, 4.272], [10.692, 2.351, 3.036], [5.543, 9.684, 4.509], [8.208, 8.122, 9.316], [7.167, 7.703, 1.181], [2.068, 7.787, 8.08], [2.38, 2.74, 3.037], [10.762, 1.963, 10.042], [4.38, 2.441, 1.034], [10.174, 6.206, 4.961], [1.888, 1.363, 0.777], [3.139, 5.177, 0.869], [7.579, 9.304, 5.825], [10.538, 10.083, 9.169], [5.918, 5.013, 1.17], [4.238, 6.722, 5.776], [3.683, 0.92, 6.684], [8.833, 1.662, 1.244], [6.299, 0.909, 6.954], [0.958, 6.433, 10.389], [6.147, 6.84, 8.149], [0.898, 9.253, 6.568], [10.016, 9.043, 4.369], [8.279, 10.064, 0.655], [3.106, 5.429, 8.776], [0.533, 5.498, 7.639], [6.222, 3.853, 6.923], [5.119, 3.924, 9.384], [3.79, 3.724, 5.053], [1.229, 7.17, 1.895], [1.032, 0.738, 4.915], [2.573, 2.968, 9.703], [0.817, 4.921, 2.77], [1.081, 3.721, 5.087], [4.065, 9.062, 7.061], [1.248, 0.753, 7.792], [8.257, 0.163, 8.956], [3.251, 0.002, 2.381], [1.838, 8.953, 10.625], [1.991, 6.554, 4.612], [2.836, 9.415, 4.579], [7.093, 2.835, 10.508], [8.888, 3.588, 4.827], [7.504, 5.833, 3.559], [5.552, 8.432, 10.179], [8.494, 4.958, 7.099], [7.848, 0.601, 4.063], [5.593, 10.146, 1.304], [9.55, 7.093, 2.634], [0.065, 2.736, 7.107], [0.6, 3.895, 0.453], [8.801, 2.92, 8.782], [0.086, 10.327, 2.198], [6.303, 3.218, 4.355], [6.401, 9.352, 7.975], [6.494, 2.034, 2.169]], "Si": [[1.341, 2.564, 10.636], [3.572, 3.939, 8.819], [0.987, 3.47, 3.492], [7.125, 10.01, 4.389], [6.654, 8.075, 9.058], [5.761, 8.512, 1.009], [0.873, 7.865, 0.44]]}}, "structure_relaxed_by_dft": {"cubic_cell_side_angstrom": 10.767, "positions_angstrom": {"Al": [[4.052, 10.395, 3.922], [3.445, 5.435, 4.757], [7.681, 10.531, 7.24], [4.434, 5.929, 1.711], [0.478, 6.521, 3.507], [5.572, 3.509, 0.277], [9.064, 9.47, 9.929], [1.603, 6.23, 8.713], [1.472, 5.38, 1.072], [10.621, 10.21, 5.518]], "Hf": [[5.678, 7.877, 6.428], [5.028, 2.4, 6.054], [8.59, 7.414, 4.542], [7.314, 4.275, 8.62], [10.297, 4.537, 6.323], [9.318, 9.098, 2.137], [1.569, 9.639, 8.619], [10.01, 1.239, 8.249], [1.38, 0.751, 2.803], [1.86, 2.024, 6.359], [9.222, 3.273, 0.055], [3.81, 0.519, 0.441], [7.027, 0.868, 0.48], [8.309, 2.417, 3.123], [4.739, 10.693, 8.035], [2.457, 8.099, 5.947], [4.572, 2.985, 3.089], [7.845, 5.845, 1.562], [7.276, 4.662, 5.317]], "O": [[7.12, 6.72, 5.718], [8.761, 4.075, 1.911], [5.445, 0.75, 9.884], [4.321, 5.137, 3.267], [9.348, 0.202, 6.565], [3.192, 10.671, 9.351], [8.255, 5.131, 10.312], [4.642, 7.65, 1.78], [3.488, 3.152, 7.403], [7.612, 8.849, 3.318], [10.093, 8.351, 0.376], [4.482, 1.333, 4.234], [10.65, 2.331, 3.011], [5.512, 9.634, 4.517], [8.201, 8.103, 9.278], [7.187, 7.702, 1.176], [2.029, 7.759, 8.05], [2.367, 2.723, 3.008], [10.75, 1.98, 9.993], [4.356, 2.428, 1.022], [10.141, 6.185, 4.961], [1.875, 1.344, 0.779], [3.15, 5.173, 0.88], [7.556, 9.275, 5.817], [10.503, 10.066, 9.146], [5.92, 4.999, 1.197], [4.207, 6.688, 5.774], [3.672, 0.905, 6.637], [8.826, 1.664, 1.202], [6.29, 0.899, 6.922], [0.969, 6.428, 10.38], [6.141, 6.791, 8.139], [0.884, 9.238, 6.544], [9.975, 9.021, 4.347], [8.257, 10.038, 0.662], [3.094, 5.42, 8.734], [0.488, 5.454, 7.679], [6.189, 3.845, 6.913], [5.124, 3.947, 9.393], [3.726, 3.669, 5.056], [1.234, 7.171, 1.911], [1.012, 0.744, 4.896], [2.601, 2.958, 9.705], [0.807, 4.914, 2.759], [1.066, 3.714, 5.062], [4.033, 9.031, 7.039], [1.249, 0.762, 7.762], [8.219, 0.173, 8.956], [3.25, 10.743, 2.354], [1.842, 8.958, 10.6], [1.971, 6.52, 4.613], [2.796, 9.394, 4.553], [7.092, 2.837, 10.442], [8.865, 3.571, 4.797], [7.487, 5.807, 3.552], [5.539, 8.406, 10.161], [8.448, 4.947, 7.062], [7.816, 0.587, 3.996], [5.604, 10.136, 1.301], [9.528, 7.057, 2.634], [0.071, 2.725, 7.072], [0.615, 3.895, 0.465], [8.79, 2.93, 8.734], [0.079, 10.29, 2.179], [6.256, 3.198, 4.361], [6.378, 9.312, 7.956], [6.487, 2.106, 2.12]], "Si": [[1.353, 2.564, 10.617], [3.584, 3.936, 8.81], [0.975, 3.455, 3.466], [7.095, 9.974, 4.375], [6.643, 8.037, 9.04], [5.768, 8.5, 1.022], [0.883, 7.866, 0.455]]}}, "run_times": ["melt and quench on the learned potential PET-MAD-S 1.6 (with VASP's single points, to correct its pressure), 6 runs (98 to 103 atoms): 4,706 to 5,790 s each on 4 vCPUs (AMD EPYC).", "r²SCAN+rVV10 relaxation in VASP, 6 runs (98 to 103 atoms): 281 to 728 s each on 16 vCPUs (AMD EPYC, Intel Xeon).", "r²SCAN response to a field in VASP, 4 runs (98 to 103 atoms): 677 to 1,993 s each on 16 vCPUs (AMD EPYC, Intel Xeon).", "r²SCAN+rVV10 force constants in VASP, 4 runs (98 to 103 atoms): 549 to 813 s each on 16 vCPUs (AMD EPYC).", "r²SCAN+rVV10 elastic constants in VASP, 6 runs (98 to 103 atoms): 676 to 1,325 s each on 16 vCPUs (AMD EPYC, Intel Xeon).", "HSE06 levels in VASP, 4 runs (98 to 103 atoms): 119 to 255 s each on 16 vCPUs (AMD EPYC, Intel Xeon).", "r²SCAN optical spectrum in VASP, 4 runs (98 to 103 atoms): 538 to 750 s each on 16 vCPUs (AMD EPYC)."]}